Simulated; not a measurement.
{"property": "how strain changes a hop's barrier", "host": "bixbyite Sc2O3", "formula": "Sc2O3", "defect": "Hf on a site of Sc paired with a vacancy of Sc", "symbol": "Hf_Sc–v_Sc", "method": "Plane-wave PAW DFT, in a supercell of 160 sites with one k-point away from Γ, Gaussian smearing of 0.01 eV and no symmetry, at 0 K and without vibrations, dispersion or spin–orbit coupling. The starts are the lowest form and the highest saddle of the lowest path for long-range travel that a search with elastic bands had found in r²SCAN, without strain and with an older build. That path keeps the vacancy within 4.8 Å of the guest. r²SCAN relaxed the atoms to 0.005 eV/Å without strain, and to 0.01 at each strain of the series. The saddle, to twice those forces, came from a minimum-mode search that tested its curvature and order once but not its ends, and was mostly followed by relaxations across that mode and our own Newton steps along it. HSE06 and PBEsol each moved the atoms again, without strain. Each method has its own lattice and elastic constants, and its cutoff's middle is 570 eV in r²SCAN, 510 eV in HSE06 and 510 eV in PBEsol. Each relaxed cell was searched for lower electronic states. A strained one starts from the unstrained structure and magnetic order, so another form may come lower under strain. Dipoles come from the stress less the perfect supercell's, averaged over the defect's own symmetry. Charged formation energies have Kumagai and Oba's correction, with r²SCAN's static permittivity and its slope in the strain. Their dipoles take the band edge's own slope, in place of the program's estimated offset. A barrier is a plain difference of energies.", "known_error": "This kind missed its check against measurements. The main methods missed five measured migration volumes, all small, by 93% of their mean size on average. Only one was in a host with a gap, germanium, where r²SCAN has the right sign but over twice the size. No saddle's anisotropy was checked. A migration volume can depend on the supercell's size, mostly in oxides and Ge. In r²SCAN a larger supercell changed 13 of 77 migration volumes by over 10% and 0.5 Å³, with a median of 19% among those. Ten of them were among the 32 in oxides, and two among the five in Ge.", "definitions": "Strain and stress are positive in tension. The conventional cell's a lies along x and its b in the plane of x and y, and tensors are listed as xx, yy, zz, yz, xz and xy. The elastic dipole is minus the formation energy's slope in the strain, with the atoms' chemical potentials fixed. The relaxation volume is that energy's slope in the pressure, where 1 Å³ is 6.24 meV/GPa. It's the crystal's change of volume at a fixed number of sites. An atom's listed neighbours are only its nearest, and may leave out bonds that are over about a tenth longer. So these volumes and the series leave out the new site that a vacancy's atom may take elsewhere, which its formation volume and enthalpy would include. A charged defect's values depend on where its electrons go, and have the Fermi level tied to the valence band's top unless they name the conduction band. Where a strain splits either edge, dipoles and slopes take its mean. The barrier is the saddle's energy over the lowest form's, which needn't lie beside it, and leaves out the defect's formation. The migration dipole is the saddle's less the mean over the lowest form's orientations, and a positive migration volume means that pressure raises the barrier. Under biaxial strain the crystal is a film on the named plane with a free face, and under uniaxial stress a bar along the named direction with free sides, both by linear elasticity. Slopes are for the printed orientation under each equivalent plane or direction. The series takes at each sign the one that lowers the energy most, as if the defect could turn, and does so for the form and the saddle separately, so it gives the easiest copy of this hop, which needn't be enough for long-range travel. The barrier's slopes hold only while a strain splits the lowest form's orientations by less than kT.", "notes": ["This charge needn't be the stable one at a given Fermi level.", "The series changes the barrier by more than the margin at which the search met another saddle on this path and another form. No such rival was strained, so at the larger strains this needn't be the barrier to travel."], "host_crystal": {"space_group": "Ia-3", "a_b_c_Å": {"r²SCAN": [9.834, 9.834, 9.834], "HSE06": [9.825, 9.825, 9.825], "PBEsol": [9.788, 9.788, 9.788]}, "volume_per_atom_Å3": {"r²SCAN": 11.89, "HSE06": 11.85, "PBEsol": 11.72}, "bulk_modulus_GPa": {"r²SCAN": 182, "HSE06": 182, "PBEsol": 179}, "elastic_constants_in_r²SCAN_GPa": {"C11": 288, "C12": 129, "C44": 93}, "band_gap_eV": {"r²SCAN": 4.44, "HSE06": 5.71, "PBEsol": 3.86}, "gap_under_pressure_meV_per_GPa": {"r²SCAN": 8.3, "HSE06": 8.1, "PBEsol": 6.1}}, "lowest_form": {"charge": -2, "net_spin_μB": 0, "structure_in_r²SCAN": {"point_group_within_0.1_Å": "1", "in_words": "One Hf has 6 O at 1.97 to 2.19 Å, and lies on a site of Sc, which in the perfect crystal has 6 neighbours at a mean 2.12 Å. A site of Sc, which in the perfect crystal has 6 neighbours at a mean 2.12 Å, is empty, with 6 O at 2.37 to 2.39 Å from its middle.", "nearest_atoms_Å": ["Hf 1.20 0.01 -1.04", "O -0.08 -1.40 -0.53", "O 0.20 1.53 -0.09", "O 0.20 0.87 -2.63", "O 2.32 -0.91 -2.57", "O 2.82 1.26 -0.35", "O 2.46 -1.37 0.11", "O -2.60 -1.59 2.16", "O 0.37 -1.14 2.43", "O -2.77 1.11 -0.37", "O -2.32 1.39 2.61"]}, "Bader_charges_and_volumes_in_r²SCAN": "Hf +2.66 e and 10.4 Å³; the perfect host's O -1.40 e and 14.1 Å³; the perfect host's Sc +2.10 e and 8.6 Å³", "elastic_dipole_eV": {"r²SCAN": [9.0, 9.1, 9.1, 2.5, 2.8, 2.7], "HSE06": [9.9, 10.1, 10.1, 2.5, 2.8, 2.7], "PBEsol": [8.8, 9.0, 9.0, 2.3, 2.6, 2.5]}, "relaxation_volume_Å3": {"r²SCAN": 8.0, "HSE06": 8.8, "PBEsol": 8.0}, "relaxation_volume_with_the_Fermi_level_at_the_conduction_band_Å3": {"r²SCAN": 5.3, "HSE06": 6.2, "PBEsol": 6.0}}, "saddle": {"charge": -2, "net_spin_μB": 0, "structure_in_r²SCAN": {"point_group_within_0.1_Å": "1", "in_words": "One Hf lies between the sites, with 4 O at 1.93 to 2.12 Å. A site of Sc, which in the perfect crystal has 6 neighbours at a mean 2.12 Å, is empty, with 6 O at 2.04 to 2.43 Å from its middle. A site of Sc, which in the perfect crystal has 6 neighbours at a mean 2.12 Å, is empty, with 4 O at 2.04 to 2.20 Å and 2 O at 2.37 to 2.48 Å from its middle. The host's other largest moves are O by 0.49 Å, O by 0.39 Å and Sc by 0.32 Å.", "nearest_atoms_Å": ["Hf -0.15 -0.39 -0.33", "O 0.59 0.23 1.33", "O -0.01 -2.15 -1.28", "O 0.04 -2.49 1.39", "O -2.00 -0.15 -1.24", "O 1.81 -0.14 -1.10", "O -2.23 0.25 1.43", "O -0.09 2.29 -1.60", "O 2.80 2.82 -1.27", "O -2.87 -2.62 1.18", "O 2.72 2.47 1.72", "O -0.29 2.87 1.31", "Sc 1.45 -1.37 -2.71"]}, "Bader_charges_and_volumes_in_r²SCAN": "Hf +2.63 e and 11.7 Å³", "elastic_dipole_eV": {"r²SCAN": [-2.9, 6.8, 12.0, 4.1, 4.8, -5.6], "HSE06": [-1.6, 8.6, 13.5, 3.9, 4.5, -5.7], "PBEsol": [-3.0, 5.7, 10.9, 4.1, 4.9, -5.4]}, "relaxation_volume_Å3": {"r²SCAN": 4.7, "HSE06": 6.0, "PBEsol": 4.0}, "relaxation_volume_with_the_Fermi_level_at_the_conduction_band_Å3": {"r²SCAN": 2.0, "HSE06": 3.4, "PBEsol": 2.1}}, "hop": {"largest_moves_between_its_ends": "Hf by (1.2, 1.3, -1.1) Å", "barrier_eV": {"r²SCAN": 3.18, "HSE06": 3.28, "PBEsol": 3.02}, "migration_dipole_eV": {"r²SCAN": [-11.9, -2.2, 2.9, 4.1, 4.8, -5.6], "HSE06": [-11.5, -1.4, 3.5, 3.9, 4.5, -5.7], "PBEsol": [-11.9, -3.3, 2.0, 4.1, 4.9, -5.4]}, "migration_volume_Å3": {"r²SCAN": -3.3, "HSE06": -2.7, "PBEsol": -3.9}, "slopes_of_the_barrier": {"meV_per_%_of_biaxial_strain": {"(0 0 1)": {"r²SCAN": 167, "HSE06": 160, "PBEsol": 170}, "(0 1 0)": {"r²SCAN": 69, "HSE06": 68, "PBEsol": 69}, "(1 0 0)": {"r²SCAN": -114, "HSE06": -123, "PBEsol": -97}}, "meV_per_%_of_strain_under_uniaxial_stress": {"[1 1 0]": {"r²SCAN": 133, "HSE06": 131, "PBEsol": 132}, "[1 -1 0]": {"r²SCAN": -6, "HSE06": -10, "PBEsol": -3}, "[1 0 -1]": {"r²SCAN": 86, "HSE06": 81, "PBEsol": 86}, "[1 0 1]": {"r²SCAN": -33, "HSE06": -29, "PBEsol": -34}, "[0 1 -1]": {"r²SCAN": 8, "HSE06": 2, "PBEsol": 15}, "[0 1 1]": {"r²SCAN": -95, "HSE06": -95, "PBEsol": -88}}}, "classical_rates_with_an_assumed_prefactor_of_1e13_per_s": {"at_400_°C": {"log10_of_hops_per_s": {"r²SCAN": -10.8, "HSE06": -11.5, "PBEsol": -9.6}, "factor_at_1_GPa_of_pressure": {"r²SCAN": 1.4, "HSE06": 1.3, "PBEsol": 1.5}, "range_of_the_methods_in_decades": 1.9}}}, "agreement_of_the_methods": "Each of the defect's volumes and slopes has 3 methods. Of the 14 that aren't close to zero, they agree on every sign, and their range is a median 14% of the largest size.", "series_in_r²SCAN": {"hydrostatic_pressure": {"volume_change_%": [-1.5, 0.0, 1.5], "pressure_GPa": [2.83, 0.0, -2.64], "lowest_form": {"mean_distance_from_Hf_to_its_6_nearest_O_Å": [2.083, 2.091, 2.098], "mean_distance_from_an_empty_site_of_Sc_to_its_neighbours_Å": [2.354, 2.382, 2.41]}, "saddle": {"mean_distance_from_Hf_to_its_4_nearest_O_Å": [2.045, 2.031, 2.022], "mean_distance_from_an_empty_site_of_Sc_to_its_neighbours_Å": [2.207, 2.234, 2.259]}, "barrier_eV": [3.112, 3.184, 3.225]}, "biaxial_strain_on_(0 0 1)_unless_another_is_named": {"strain_%": [-2.0, -1.0, 0.0, 1.0, 2.0], "stress_GPa": [-6.42, -3.11, 0.0, 2.92, 5.64], "volume_change_per_unit_strain": 1.1, "lowest_form": {"plane": ["(0 0 1)", "(0 0 1)", null, "(1 0 0)", "(1 0 0)"], "mean_distance_from_Hf_to_its_6_nearest_O_Å": [2.08, 2.085, 2.091, 2.098, 2.105], "mean_distance_from_an_empty_site_of_Sc_to_its_neighbours_Å": [2.344, 2.363, 2.382, 2.403, 2.424]}, "saddle": {"plane": ["(0 0 1)", "(0 0 1)", null, "(1 0 0)", "(1 0 0)"], "mean_distance_from_Hf_to_its_4_nearest_O_Å": [2.075, 2.053, 2.031, 2.02, 2.011], "mean_distance_from_an_empty_site_of_Sc_to_its_neighbours_Å": [2.188, 2.208, 2.234, 2.253, 2.274]}, "barrier_eV": [2.776, 2.996, 3.184, 3.058, 2.908]}, "uniaxial_stress_along_[1 1 0]_unless_another_is_named": {"strain_%": [-1.0, 0.0, 1.0], "stress_GPa": [-2.34, 0.0, 2.25], "volume_change_per_unit_strain": 0.42, "lowest_form": {"direction": ["[1 0 -1]", null, "[1 0 1]"], "mean_distance_from_Hf_to_its_6_nearest_O_Å": [2.091, 2.091, 2.094], "mean_distance_from_an_empty_site_of_Sc_to_its_neighbours_Å": [2.375, 2.382, 2.391]}, "saddle": {"direction": ["[1 1 0]", null, "[0 1 1]"], "mean_distance_from_Hf_to_its_4_nearest_O_Å": [2.038, 2.031, 2.028], "mean_distance_from_an_empty_site_of_Sc_to_its_neighbours_Å": [2.224, 2.234, 2.241]}, "barrier_eV": [3.084, 3.184, 3.12]}}, "run_times": ["r²SCAN relaxation and search for lower states of the perfect supercell, in the DFT code (160 atoms): 311 s on 8 vCPUs (AMD EPYC).", "r²SCAN relaxation and search for lower states, in the DFT code (159 atoms): 516 s on 8 vCPUs (AMD EPYC 9755).", "r²SCAN relaxations and searches for lower states under strain of the perfect supercell, in the DFT code, 7 runs (160 atoms): 551 to 1,121 s each on 8 vCPUs (AMD EPYC).", "r²SCAN relaxations and searches for lower states under strain, in the DFT code (159 atoms): 3,245 s on 8 vCPUs (AMD EPYC 9755).", "r²SCAN saddle search and search for lower states, in the DFT code (159 atoms): 1,102 s on 8 vCPUs (AMD EPYC 9755).", "r²SCAN saddle searches and searches for lower states under strain, in the DFT code (159 atoms): 2,967 s on 8 vCPUs (AMD EPYC 9755).", "HSE06 relaxation and search for lower states of the perfect supercell, in the DFT code (160 atoms): 33 s on one H200.", "HSE06 relaxation and search for lower states, in the DFT code (159 atoms): 36 s on one H100.", "HSE06 saddle search and search for lower states, in the DFT code (159 atoms): 46 s on one H100.", "PBEsol relaxation and search for lower states of the perfect supercell, in the DFT code (160 atoms): 114 s on 8 vCPUs (AMD EPYC).", "PBEsol relaxation and search for lower states, in the DFT code (159 atoms): 155 s on 8 vCPUs (AMD EPYC 9755).", "PBEsol saddle search and search for lower states, in the DFT code (159 atoms): 182 s on 8 vCPUs (AMD EPYC 9755)."]}